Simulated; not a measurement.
{"material": "amorphous Zn₃₀Ga₂₉In₂₂Zr₁₉ oxide", "family": "amorphous oxide semiconductors", "design": {"base": "Zn", "second": "Zr", "second_percent": 19, "third": "Ga", "third_percent": 29, "fourth": "In", "fourth_percent": 22}, "nominal_atomic_percent": {"Ga": 11.86, "In": 9.0, "O": 59.1, "Zn": 12.27, "Zr": 7.77}, "method": "One cell of this glass, which learned potentials quenched from the melt and DFT then relaxed. One cell's values scatter about the glass's. Springs kept the hot anions from pairing. So fast a quench leaves more disorder than a real glass has, and the composition may really crystallise or unmix. VASP then calculated the cells in r²SCAN+rVV10 at one k-point, without spin. A learned potential proposes how the ions follow a strain or a field, and directions in which it slides are pinned. That can leave one cell's modulus a fifth too high. The moduli are Voigt's averages, an upper bound. Neighbours are counted within 1.32 times the cation's usual distance to its three nearest anions, and their means are over the cations. The mean bond length averages each kind of bond's median. The formation energy is from the elements' crystals and molecules, with no correction. The electrons' responses are plain r²SCAN's. The spectrum is of independent electrons on a finer mesh, with the empty bands raised by HSE06's shift. Tauc's line is fitted where α is 30,000 to 200,000 per cm, and no gap is given where it ends well below the cells' lowest transitions. The index is at 633 nm, from ε∞ in a finite field, with that spectrum's dispersion.", "check_against_measurements": {"summary": "Against measurements on dense films and bulk glasses of oxides and oxynitrides, this method's mean error, and its root-mean-square error in a change, were: density 1% low and 5% (45 cases); Young's modulus 18% low and 21% (29 cases); index 1% high and 3% (34 cases); dielectric constant κ 3% low and 37% (76 cases); Tauc gap 13% low and 23% (31 cases, and 1 with no value). Over amorphous materials of all sorts, they were 1% high and 2% for 50 bond lengths, and 1% high and 13% for 53 coordination numbers. No formation energy or thermal conductivity was compared.", "properties": {"density": {"bar": "met", "least_change_taken_as_resolved": "12%"}, "Young's modulus": {"bar": "missed, with an error in a change of 21% (23% among films), against a bar of 11% and 64% for predicting no change", "least_change_taken_as_resolved": "26%"}, "refractive index": {"bar": "missed, with an error in a change of 4.1% among films, against a bar of 3.5% and 19% for predicting no change", "least_change_taken_as_resolved": "7%"}, "dielectric constant κ": {"bar": "missed, with an error in a change of 37% (45% among films), against a bar of 15% and 90% for predicting no change", "least_change_taken_as_resolved": "57%"}, "mean bond length": {"bar": "missed, with an error in a change of 2.7% among films, against a bar of 2% and 22% for predicting no change", "least_change_taken_as_resolved": "4%"}, "mean coordination number": {"bar": "missed, with an error in a change of 13% (15% among films), against a bar of 10% and 69% for predicting no change", "least_change_taken_as_resolved": "17%"}}}, "atoms_in_the_cell": {"Ga": 11, "In": 9, "O": 58, "Zn": 12, "Zr": 8}, "density_g_per_cm3": 5.561, "youngs_modulus_gpa": 113.647, "mean_coordination": 4.825, "mean_bond_length_angstrom": 2.029, "formation_energy_ev_per_atom": -2.237, "bulk_modulus_gpa": 103.504, "shear_modulus_gpa": 43.146, "failures": [], "structure_from_the_learned_potential": {"cubic_cell_side_angstrom": 10.821, "positions_angstrom": {"Ga": [[0.367, 0.538, 6.848], [0.631, 6.295, 10.449], [8.667, 0.915, 9.925], [3.925, 9.893, 7.588], [3.468, 0.906, 1.607], [1.091, 5.444, 6.083], [9.005, 7.234, 1.657], [7.661, 1.04, 2.112], [9.825, 10.232, 2.594], [4.231, 5.372, 2.744], [7.337, 9.131, 4.141]], "In": [[7.985, 10.247, 7.386], [6.345, 6.438, 10.74], [5.245, 4.149, 5.379], [4.35, 8.784, 2.339], [0.444, 3.18, 8.693], [3.916, 7.109, 5.249], [5.847, 10.053, 10.312], [9.303, 4.295, 3.7], [1.11, 8.048, 7.714]], "O": [[5.132, 5.062, 0.895], [3.322, 0.311, 3.368], [2.442, 6.09, 9.965], [7.546, 1.374, 8.51], [8.25, 5.603, 4.842], [4.614, 8.395, 6.84], [0.117, 6.572, 1.445], [2.493, 6.54, 6.872], [5.774, 4.428, 3.394], [9.487, 3.547, 7.501], [8.309, 5.433, 1.934], [1.707, 2.55, 2.849], [5.005, 6.976, 3.233], [0.58, 4.685, 4.401], [1.515, 3.813, 6.823], [2.629, 8.461, 1.223], [9.41, 0.699, 6.499], [1.557, 3.262, 10.557], [5.397, 6.296, 8.798], [10.371, 3.852, 1.882], [1.178, 1.294, 5.335], [7.763, 8.66, 5.903], [4.044, 2.454, 5.094], [6.684, 9.127, 8.605], [2.706, 5.167, 1.768], [4.734, 10.517, 1.154], [6.298, 3.31, 7.015], [5.569, 9.556, 3.984], [3.589, 10.72, 5.994], [2.659, 9.191, 8.844], [8.422, 2.722, 4.595], [8.23, 10.564, 3.413], [7.604, 2.761, 1.316], [0.499, 9.678, 3.412], [7.546, 0.16, 0.401], [8.158, 6.686, 7.74], [5.156, 8.125, 0.205], [5.613, 6.101, 5.992], [0.957, 9.653, 6.442], [6.082, 1.45, 3.067], [4.104, 3.951, 8.981], [4.603, 0.305, 8.813], [9.801, 2.332, 10.351], [2.782, 8.384, 4.157], [10.353, 4.943, 9.807], [0.195, 7.81, 9.534], [8.21, 7.317, 10.802], [3.335, 5.02, 4.565], [1.071, 1.186, 8.397], [7.903, 7.783, 3.057], [9.767, 1.08, 1.875], [7.465, 4.638, 9.815], [4.117, 2.541, 1.075], [6.543, 0.723, 6.135], [9.406, 10.263, 9.046], [10.735, 6.737, 6.546], [1.882, 0.616, 0.642], [9.892, 8.933, 1.283]], "Zn": [[1.007, 5.131, 2.522], [5.673, 1.547, 7.841], [5.787, 3.113, 1.951], [5.98, 4.307, 8.655], [2.03, 0.068, 9.649], [3.283, 7.898, 10.363], [3.489, 5.663, 8.263], [9.346, 8.705, 10.093], [0.94, 8.417, 1.899], [8.946, 6.954, 5.936], [6.91, 6.125, 3.514], [8.961, 5.191, 8.416]], "Zr": [[3.374, 4.133, 0.05], [2.032, 10.145, 4.663], [2.09, 2.985, 4.784], [0.565, 2.125, 1.24], [8.788, 4.058, 0.43], [6.352, 7.442, 7.416], [5.107, 0.648, 4.633], [8.215, 2.373, 6.472]]}}, "structure_relaxed_by_dft": {"cubic_cell_side_angstrom": 10.82, "positions_angstrom": {"Ga": [[0.361, 0.536, 6.862], [0.646, 6.293, 10.462], [8.66, 0.923, 9.936], [3.939, 9.887, 7.583], [3.467, 0.925, 1.627], [1.078, 5.45, 6.079], [9.016, 7.23, 1.657], [7.662, 1.052, 2.126], [9.819, 10.235, 2.609], [4.229, 5.364, 2.728], [7.328, 9.13, 4.149]], "In": [[7.965, 10.25, 7.388], [6.358, 6.439, 10.737], [5.243, 4.143, 5.378], [4.343, 8.78, 2.34], [0.464, 3.182, 8.69], [3.909, 7.1, 5.232], [5.84, 10.057, 10.329], [9.289, 4.275, 3.686], [1.117, 8.045, 7.73]], "O": [[5.133, 5.06, 0.882], [3.315, 0.325, 3.386], [2.456, 6.074, 9.947], [7.531, 1.392, 8.519], [8.253, 5.593, 4.834], [4.616, 8.393, 6.807], [0.113, 6.575, 1.46], [2.49, 6.541, 6.863], [5.775, 4.423, 3.396], [9.5, 3.552, 7.505], [8.298, 5.428, 1.932], [1.715, 2.549, 2.846], [5.009, 6.972, 3.226], [0.569, 4.675, 4.402], [1.518, 3.817, 6.826], [2.638, 8.416, 1.218], [9.398, 0.705, 6.509], [1.567, 3.257, 10.551], [5.381, 6.299, 8.807], [10.375, 3.849, 1.874], [1.171, 1.293, 5.34], [7.755, 8.651, 5.913], [4.04, 2.456, 5.103], [6.636, 9.143, 8.599], [2.698, 5.145, 1.749], [4.723, 10.516, 1.164], [6.297, 3.306, 7.009], [5.557, 9.556, 3.988], [3.586, 10.736, 6.002], [2.674, 9.178, 8.843], [8.415, 2.702, 4.591], [8.224, 10.57, 3.433], [7.617, 2.765, 1.303], [0.504, 9.672, 3.414], [7.538, 0.157, 0.413], [8.141, 6.68, 7.739], [5.172, 8.123, 0.218], [5.603, 6.091, 5.998], [0.955, 9.644, 6.452], [6.073, 1.465, 3.07], [4.11, 3.922, 8.949], [4.564, 0.319, 8.837], [9.816, 2.332, 10.348], [2.795, 8.397, 4.144], [10.361, 4.938, 9.811], [0.197, 7.811, 9.545], [8.225, 7.308, 10.79], [3.324, 5.017, 4.552], [1.084, 1.186, 8.408], [7.915, 7.785, 3.062], [9.764, 1.086, 1.88], [7.469, 4.642, 9.813], [4.128, 2.545, 1.061], [6.527, 0.712, 6.15], [9.39, 10.265, 9.033], [10.723, 6.75, 6.556], [1.884, 0.604, 0.649], [9.887, 8.946, 1.279]], "Zn": [[1.008, 5.126, 2.528], [5.654, 1.553, 7.857], [5.804, 3.127, 1.934], [5.99, 4.312, 8.65], [2.114, 0.098, 9.639], [3.306, 7.886, 10.351], [3.492, 5.642, 8.234], [9.352, 8.717, 10.096], [0.941, 8.448, 1.871], [8.936, 6.956, 5.931], [6.908, 6.125, 3.509], [8.975, 5.204, 8.421]], "Zr": [[3.382, 4.13, 0.027], [2.024, 10.149, 4.673], [2.085, 2.985, 4.783], [0.567, 2.115, 1.233], [8.801, 4.071, 0.42], [6.338, 7.44, 7.417], [5.104, 0.654, 4.641], [8.217, 2.387, 6.485]]}}, "run_times": ["melt and quench on the learned potential PET-MAD-S 1.6, 5 runs (98 to 102 atoms): 2,147 to 3,489 s each on 16 vCPUs (AMD EPYC, Intel Xeon).", "r²SCAN+rVV10 relaxation in VASP, 6 runs (98 to 102 atoms): 856 to 4,931 s each on 16 vCPUs (AMD EPYC, Intel Xeon).", "r²SCAN response to a field in VASP, 4 runs (98 to 100 atoms): 1,196 to 3,433 s each on 16 vCPUs (AMD EPYC).", "r²SCAN+rVV10 force constants in VASP, 4 runs (98 to 100 atoms): 1,484 to 4,571 s each on 16 vCPUs (AMD EPYC, Intel Xeon).", "r²SCAN+rVV10 elastic constants in VASP, 6 runs (98 to 102 atoms): 2,238 to 3,769 s each on 16 vCPUs (AMD EPYC, Intel Xeon).", "HSE06 levels in VASP, 4 runs (98 to 100 atoms): 220 to 369 s each on 16 vCPUs (AMD EPYC).", "r²SCAN optical spectrum in VASP, 4 runs (98 to 100 atoms): 1,596 to 2,346 s each on 16 vCPUs (AMD EPYC, Intel Xeon).", "melt and quench on the learned potential PET-MAD-S 1.6 (with VASP's single points, to correct its pressure) (98 atoms): 2,849 s on 16 vCPUs (Intel Xeon)."]}